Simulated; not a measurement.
{"formula": "Ga3Bi", "space_group": "P4mm", "property": "optical response and colour of a metal", "method": {"name": "r²SCAN", "program": "dft", "known_error": "In our tests on 21 metals, its reflectance near 633 nm missed the measured one by 4 percentage points in the median, but by 19 to 28 in copper, TiN and AuAl₂, and in an earlier test by 38 in VN."}, "notes": ["The spectrum is that of independent particles, without local fields or spin–orbit coupling. The free electrons' damping isn't calculated, but taken as 0.1 eV. The transitions between bands are smeared by 0.1 eV, and their lifetimes, which would smooth peaks and dips, are left out.", "A reflectance is a flat surface's at normal incidence, and the colour is that of its mirror reflection in daylight. They and ε are means over polarisations. The film is free-standing and has that mean ε, and the sunlight is AM1.5G. The sphere is far smaller than the wavelength, and a value for a range is a mean over photon energy.", "The lowest plasmon is taken as the first energy at which ε₁ rises through zero with an ε₂ under 2, or under 5 if that zero is sharp. The strongest peak of energy loss can lie far higher. Over 8 eV ε₁ often grazes zero, so the plasmon can be many eV wide, and another zero could have counted. Its energy hasn't been tested against measurement."], "values": {"unscreened_plasma_energy_of_free_electrons_eV": 7.32, "least_unscreened_plasma_energy_over_polarisations_eV": 6.53, "polarisation_of_plasmon_and_onset": "across c", "lowest_plasmon_eV": 13.9, "interband_onset_eV": null, "reflectance_percent": {"450 nm": 77, "550 nm": 79, "633 nm": 74, "650 nm": 73}, "permittivity_at_633_nm": {"ε1": -21, "ε2": 45}, "interband_ε2": {"0.5 eV": 63, "0.75 eV": 61, "1 eV": 49, "1.25 eV": 51, "1.5 eV": 60, "2 eV": 44, "3 eV": 15, "5 eV": 3.1}, "plasmonic_quality_−ε1/ε2_at_633_nm": 0.46, "colour_CIELAB": {"L*": 91, "a*": -3, "b*": 0, "C*": 3}, "sunlight_absorbed_by_an_opaque_piece_percent": 23, "daylight_through_a_10_nm_film_percent": 8, "width_of_hyperbolic_range_eV": 0.0, "absorption_of_a_small_sphere_in_water_um2_per_um3": {"400 to 700 nm": 6.2, "700 to 1350 nm": 2.4}, "mean_interband_ε2_from_800_to_2500_nm": 57}, "structure": {"cell": {"a": 3.932, "c": 5.858}, "sites": [["Ga", "1a", 0, 0, 0], ["Ga", "2c", 0.5, 0, 0.3213], ["Bi", "1b", 0.5, 0.5, 0.705]], "relaxed_in": "r²SCAN", "starting_structure": "a calculated one from the Alexandria database"}, "ground_state": {"method": "r²SCAN", "program": "dft", "energy_above_hull_meV_per_atom": 165, "magnetic_order": "none"}, "notes_on_the_results": {"notes": ["The free electrons' plasma energy is 7.32 eV (7.7 across c and 6.5 along c). The plasmon is given for light polarised across c, where the crystal conducts best. With the transitions between bands, the lowest plasmon lies at 13.90 eV, where that polarisation's ε₁ rises through zero and ε₂, with the free electrons' part, is 0.28.", "For light polarised across c, the ε₂ of the transitions between bands is already over 1 at 0.3 eV, the lowest energy that is looked at, so no onset is given. A clear window, in which it stays under 1 just above the plasmon, is looked for only where the plasmon lies under 5 eV.", "At 633 nm, depending on the polarisation, it reflects 72% across c and 77% along c, a contrast of 5 points.", "The absorption of a small sphere of it in water has no strong, clear peak between 0.5 and 5 eV, but rises to 61 μm² per μm³ by 5 eV. The sphere's plasmon needs ε₁ near −3.5 and a small ε₂.", "From 0.94 eV to 1.46 eV, ε₁ is negative for one polarisation and positive for another. But to count as hyperbolic it has to be larger in size than ε₂ in both, and no such range is 0.05 eV wide. Within that stretch it comes nearest at 1.04 eV, where ε is −42 + 55i across c and 21 + 56i along c."]}, "run_times": {"this_property": ["r²SCAN single point with independent-particle optics (4 atoms, 640 k-points, 320-point k-mesh for the optics, 57 bands, k·p interpolation between the k-points): 46 s on 4 vCPUs (Intel Xeon)."]}}